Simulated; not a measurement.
{"material": "amorphous SiO₂/largely crystalline HfO₂ with an oxide layer of 75% C and 25% Lu", "family": "dipole layers between amorphous silica and largely crystalline hafnia", "design": {"dopant": "Lu", "codopant": "C", "share": 75}, "added_cations_1e14_per_cm2": {"C": 5.44, "Lu": 1.81}, "method": "Learned potentials made this structure. NEP89 quenched the two films, and PET-MAD relaxed them, and then, with every mass set to 25 u, melted the middle of the stack at 5000 K, held it at 3200 K for 4.5 ps, cooled it to 1400 K in 9 ps and then to 100 K, and relaxed it. r²SCAN at 500 eV (PAW, Γ point, dipole correction) then relaxed it for up to 12 steps, towards 0.12 eV/Å. Atoms tagged 0 stayed where the potentials put them, and those tagged 2 moved as one body. The undoped stacks' and crystalline oxides' values were calculated beforehand in the DFT code, with the same PAW files. A threshold shift is the vacuum step of a blank, which is the same stack with a layer of HfO₂, less this stack's. In trials with C alone, no chain of bonds joined the silica to the hafnia in 12 of 16 cells. The shift of such a cell is that of two separate faces with the oxide between them, and not of a bonded gate stack. About half of the carbon was free CO₂.", "check_against_measurements": "This method missed its check: for six elements, differences between mean shifts were 0.32 V off, where 0.25 was allowed and predicting no change gives 0.44. That supports a large change's direction, and not its size. The other quantities are unchecked. No measured shift was compared for C. No measured shift was compared for Lu.", "limits": "There is no silicon channel, gate metal or fixed charge, and the layer was put at the interface by hand. The potentials have no explicit long-range electrostatics. PET-MAD's energies favour large dipoles more than r²SCAN's do, so it probably exaggerates differences between layers. The slab's free faces can set its gap. The melt's height is fixed by an assumed volume for each oxide, which the added thickness mostly repeats.", "note": "This is one small glass. Its step scatters from glass to glass by 0.6 to 1.2 V, depending on the layer, so only the mean of many is a prediction. A state's shares are as the DFT code divides it among the atoms, and another division would give other shares.", "zero_of_the_shifts": "The blank only adds HfO₂ to HfO₂, which should shift nothing, yet its vacuum step lies 0.26 ± 0.05 V from that of the stack with no layer, for an unknown cause. So the zero of these shifts is unsure by about that much, and those from the blank were mostly more negative than the measured ones.", "threshold_shift_of_all_cells_V": {"mean": -0.466, "standard_error": 0.112, "cells": 119, "mean_from_the_stack_with_no_layer": -0.196}, "r2SCAN": {"vacuum_step_hafnia_less_silica_eV": -1.824, "slab_gap_eV": 3.756, "highest_filled_state_shares": {"O": 0.94, "Si": 0.0, "Hf": 0.06, "C": 0.0, "Lu": 0.0}, "lowest_empty_state_shares": {"O": 0.44, "Si": 0.0, "Hf": 0.56, "C": 0.0, "Lu": 0.0}, "threshold_shift_V": -0.005, "largest_force_left_eV_per_angstrom": 1.311, "dopants": {"C": {"effective_coordination_number": 2.16, "oxygen_bond_angstrom": 1.184, "share_of_its_oxygens_on_Si": 0.0, "share_of_its_oxygens_on_Hf": 0.23}, "Lu": {"effective_coordination_number": 5.33, "oxygen_bond_angstrom": 2.232, "share_of_its_oxygens_on_Si": 0.18, "share_of_its_oxygens_on_Hf": 0.73}}, "Si_O_Si_bridges": 47, "oxygens_on_one_Si": 3, "O_O_bonds": 0}, "structure_from_the_learned_potentials": {"cell_angstrom": [10.5, 10.5, 30.0], "elements": "O O Si O O Si O O O O Si Si O Si O O Si Si Si O Si O O O Si Si O O O O Si Si O O O O Si O O O O O Si O Si Si O Si O O O O Si O O O O O O O O Si O Si Si Si O O Si O O O O O Hf O O O O O O Hf Hf Hf Hf O Hf Hf O O O O O O O Hf O Hf O O O O O O Hf O Hf Hf O O Hf O Hf O O O O O Hf Hf Hf O O Hf O O O Hf O O O Hf Hf O O Hf O O O O Hf Hf O O O C O O O Lu O C C O O O O O O O C O Lu C O C O", "tags": "10011100110111100111001010010100011010000001010000110001011001111111010121122121211112211111222221211221122211222122111111112222111221221211222211111111111111111111111", "positions_angstrom": [[10.327, 5.249, 10.186], [4.109, 6.675, 7.393], [1.584, 4.051, 7.916], [9.261, 9.493, 12.12], [7.755, 5.738, 10.313], [0.979, 4.248, 10.803], [2.352, 7.379, 5.639], [8.678, 5.124, 7.533], [3.721, 2.185, 10.057], [8.658, 3.186, 9.55], [1.629, 8.667, 6.36], [9.072, 5.524, 11.164], [1.116, 8.062, 12.501], [1.711, 8.98, 9.532], [6.643, 10.027, 12.087], [1.655, 8.47, 7.986], [7.398, 9.168, 8.449], [2.918, 8.134, 12.256], [8.074, 10.308, 11.367], [3.982, 3.905, 12.174], [3.836, 0.393, 6.218], [2.869, 3.189, 7.448], [3.181, 6.457, 12.139], [0.127, 3.354, 7.752], [4.422, 5.447, 12.542], [7.943, 5.652, 6.169], [7.91, 9.407, 5.349], [0.213, 8.702, 10.128], [6.96, 10.434, 7.529], [2.739, 8.302, 10.578], [5.672, 6.67, 7.812], [6.789, 10.482, 5.908], [5.194, 10.15, 5.668], [2.139, 0.065, 9.54], [4.089, 9.32, 12.47], [5.534, 3.272, 6.574], [10.238, 8.3, 11.623], [0.074, 8.82, 5.872], [6.182, 8.06, 8.508], [6.534, 6.389, 6.481], [7.602, 4.289, 5.296], [2.514, 9.981, 5.966], [3.943, 3.288, 6.218], [4.782, 10.339, 10.148], [9.007, 8.393, 6.075], [5.092, 10.373, 11.743], [3.984, 0.674, 7.823], [2.973, 6.073, 6.387], [8.116, 2.613, 7.199], [3.692, 1.853, 5.464], [0.294, 2.75, 11.009], [1.961, 4.225, 9.524], [9.042, 3.619, 8.047], [3.614, 4.779, 5.564], [7.008, 1.477, 5.264], [5.555, 5.889, 11.479], [8.846, 6.849, 5.522], [1.278, 4.808, 12.292], [8.814, 4.105, 11.988], [8.65, 8.45, 7.673], [5.913, 5.393, 8.78], [3.626, 0.709, 9.377], [8.461, 1.388, 11.443], [9.164, 2.782, 11.037], [4.666, 2.758, 11.252], [6.296, 5.071, 10.302], [9.432, 6.917, 11.889], [5.993, 3.484, 10.601], [7.038, 2.917, 6.033], [7.896, 9.733, 9.865], [1.665, 5.462, 7.138], [4.945, 1.45, 12.196], [0.479, 5.989, 24.73], [1.581, 2.536, 20.804], [2.856, 4.117, 20.484], [8.119, 7.73, 22.721], [5.399, 0.735, 22.916], [1.074, 3.427, 14.766], [8.163, 2.478, 24.676], [0.03, 7.014, 18.276], [0.474, 2.489, 24.735], [7.168, 7.949, 20.689], [3.307, 7.747, 20.625], [0.012, 2.675, 19.375], [1.492, 6.217, 13.715], [0.472, 9.492, 24.737], [6.871, 4.23, 24.303], [0.002, 7.607, 20.183], [1.646, 8.962, 20.455], [6.818, 10.001, 20.341], [8.333, 7.661, 19.188], [9.301, 9.266, 21.038], [8.119, 4.228, 22.718], [8.163, 9.475, 24.682], [5.398, 4.235, 22.913], [1.621, 7.74, 24.308], [0.148, 0.737, 22.919], [2.15, 0.528, 20.624], [2.869, 7.746, 22.721], [2.869, 9.036, 16.478], [6.683, 5.688, 17.664], [8.119, 0.727, 22.723], [5.398, 7.738, 22.915], [4.18, 2.477, 21.184], [5.201, 0.884, 20.446], [0.146, 7.74, 22.921], [4.283, 2.486, 23.202], [6.87, 7.73, 24.306], [9.002, 4.309, 19.088], [1.012, 9.852, 15.356], [1.619, 0.74, 24.311], [8.168, 5.974, 24.676], [9.534, 2.484, 23.205], [5.942, 1.003, 15.134], [5.722, 2.483, 24.73], [2.914, 9.491, 24.681], [6.821, 2.214, 20.411], [5.977, 8.206, 15.297], [7.772, 3.984, 20.657], [8.602, 6.026, 17.997], [5.224, 5.837, 18.953], [9.345, 2.552, 21.1], [0.347, 0.672, 19.772], [8.576, 0.658, 20.349], [2.87, 4.238, 22.717], [2.92, 5.99, 24.671], [2.917, 2.493, 24.679], [9.536, 5.984, 23.204], [4.112, 9.676, 21.182], [5.28, 7.756, 19.827], [9.575, 6.145, 21.141], [9.532, 9.487, 23.208], [6.868, 0.73, 24.308], [1.842, 6.394, 20.044], [5.726, 5.984, 24.727], [4.286, 5.987, 23.199], [1.474, 3.956, 18.742], [0.148, 4.235, 22.919], [8.896, 1.578, 18.681], [4.056, 5.883, 21.114], [1.624, 4.237, 24.305], [4.282, 9.487, 23.206], [5.721, 9.483, 24.734], [2.869, 0.744, 22.724], [10.047, 1.814, 14.108], [1.948, 9.456, 15.89], [2.645, 1.559, 16.422], [4.26, 4.144, 19.131], [6.897, 2.963, 14.341], [1.672, 5.781, 17.726], [4.764, 5.67, 14.079], [9.579, 6.123, 15.63], [3.439, 2.402, 16.377], [2.839, 7.834, 14.002], [10.109, 6.294, 14.488], [3.734, 6.582, 17.763], [9.982, 5.208, 16.467], [3.604, 0.775, 19.293], [8.612, 6.852, 16.027], [4.222, 3.253, 16.319], [6.705, 7.928, 14.419], [6.815, 5.729, 20.464], [4.0, 6.91, 15.585], [6.417, 1.987, 14.736], [2.137, 5.872, 15.568], [0.308, 2.621, 14.428], [7.395, 7.663, 13.549]]}, "structure_after_r2SCAN": {"cell_angstrom": [10.5, 10.5, 30.0], "elements": "O O Si O O Si O O O O Si Si O Si O O Si Si Si O Si O O O Si Si O O O O Si Si O O O O Si O O O O O Si O Si Si O Si O O O O Si O O O O O O O O Si O Si Si Si O O Si O O O O O Hf O O O O O O Hf Hf Hf Hf O Hf Hf O O O O O O O Hf O Hf O O O O O O Hf O Hf Hf O O Hf O Hf O O O O O Hf Hf Hf O O Hf O O O Hf O O O Hf Hf O O Hf O O O O Hf Hf O O O C O O O Lu O C C O O O O O O O C O Lu C O C O", "tags": "10011100110111100111001010010100011010000001010000110001011001111111010121122121211112211111222221211221122211222122111111112222111221221211222211111111111111111111111", "positions_angstrom": [[10.269, 5.242, 10.158], [4.109, 6.675, 7.393], [1.584, 4.051, 7.916], [9.157, 9.525, 12.156], [7.679, 5.821, 10.428], [0.915, 4.231, 10.774], [2.352, 7.379, 5.639], [8.678, 5.124, 7.533], [3.719, 2.232, 10.006], [8.602, 3.228, 9.547], [1.629, 8.667, 6.36], [9.049, 5.558, 11.169], [1.054, 8.252, 12.541], [1.674, 9.041, 9.517], [6.552, 10.109, 12.093], [1.655, 8.47, 7.986], [7.398, 9.168, 8.449], [2.822, 8.21, 12.285], [7.985, 10.339, 11.375], [3.844, 3.964, 12.074], [3.836, 0.393, 6.218], [2.869, 3.189, 7.448], [2.983, 6.5, 12.067], [0.127, 3.354, 7.752], [4.26, 5.512, 12.408], [7.943, 5.652, 6.169], [7.91, 9.407, 5.349], [0.169, 8.826, 10.129], [6.96, 10.434, 7.529], [2.677, 8.388, 10.598], [5.672, 6.67, 7.812], [6.789, 10.482, 5.908], [5.194, 10.15, 5.668], [2.098, 0.126, 9.5], [3.985, 9.396, 12.527], [5.534, 3.272, 6.574], [10.195, 8.407, 11.614], [0.074, 8.82, 5.872], [6.182, 8.06, 8.508], [6.534, 6.389, 6.481], [7.602, 4.289, 5.296], [2.514, 9.981, 5.966], [3.943, 3.288, 6.218], [4.709, 10.368, 10.181], [9.007, 8.393, 6.075], [4.994, 10.434, 11.777], [3.984, 0.674, 7.823], [2.973, 6.073, 6.387], [8.116, 2.613, 7.199], [3.692, 1.853, 5.464], [0.228, 2.738, 10.976], [1.93, 4.232, 9.525], [9.042, 3.619, 8.047], [3.614, 4.779, 5.564], [7.008, 1.477, 5.264], [5.337, 6.016, 11.322], [8.846, 6.849, 5.522], [1.188, 4.771, 12.274], [8.794, 4.136, 11.989], [8.65, 8.45, 7.673], [5.913, 5.393, 8.78], [3.598, 0.744, 9.364], [8.396, 1.416, 11.433], [9.099, 2.808, 11.029], [4.61, 2.808, 11.237], [6.236, 5.123, 10.316], [9.514, 6.947, 11.862], [5.977, 3.542, 10.686], [7.038, 2.917, 6.033], [7.855, 9.731, 9.882], [1.665, 5.462, 7.138], [4.835, 1.513, 12.214], [-0.387, 5.435, 24.158], [0.738, 1.976, 20.21], [1.965, 3.59, 19.901], [7.253, 7.176, 22.149], [4.533, 0.181, 22.344], [1.213, 2.895, 14.649], [7.298, 1.924, 24.104], [-0.8, 6.443, 17.755], [-0.392, 1.935, 24.163], [6.436, 7.482, 20.155], [2.496, 7.196, 19.871], [-0.834, 2.106, 18.776], [1.323, 6.255, 13.586], [-0.394, 8.938, 24.164], [6.005, 3.676, 23.731], [-0.824, 6.994, 19.658], [0.806, 8.374, 19.789], [5.994, 9.49, 19.748], [7.526, 7.092, 18.612], [8.425, 8.69, 20.477], [7.253, 3.673, 22.146], [7.297, 8.921, 24.11], [4.532, 3.681, 22.341], [0.755, 7.186, 23.735], [-0.717, 0.183, 22.347], [1.274, -0.052, 20.076], [2.003, 7.192, 22.148], [3.264, 8.98, 16.421], [5.703, 5.51, 17.054], [7.253, 0.172, 22.151], [4.532, 7.184, 22.343], [3.366, 1.967, 20.591], [4.337, 0.339, 19.877], [-0.72, 7.185, 22.348], [3.417, 1.931, 22.63], [6.004, 7.176, 23.734], [8.086, 3.767, 18.426], [1.358, 10.018, 15.566], [0.753, 0.186, 23.738], [7.302, 5.42, 24.104], [8.668, 1.93, 22.633], [6.402, 0.944, 15.066], [4.856, 1.929, 24.158], [2.049, 8.937, 24.109], [5.994, 1.666, 19.835], [5.738, 8.117, 15.154], [6.974, 3.41, 20.088], [7.726, 5.517, 17.39], [4.445, 5.327, 18.581], [8.527, 2.015, 20.511], [-0.54, 0.104, 19.234], [7.746, 0.116, 19.743], [2.004, 3.684, 22.145], [2.054, 5.436, 24.099], [2.051, 1.939, 24.107], [8.67, 5.43, 22.632], [3.23, 9.133, 20.592], [4.596, 7.254, 19.419], [8.656, 5.55, 20.574], [8.666, 8.932, 22.636], [6.002, 0.176, 23.736], [0.918, 5.72, 19.653], [4.86, 5.429, 24.155], [3.421, 5.432, 22.627], [0.585, 3.42, 18.17], [-0.718, 3.68, 22.347], [8.051, 1.037, 18.076], [3.249, 5.339, 20.513], [0.758, 3.683, 23.733], [3.416, 8.933, 22.634], [4.855, 8.929, 24.162], [2.003, 0.19, 22.152], [9.825, 1.55, 14.297], [2.324, 9.513, 15.96], [3.34, 1.377, 15.898], [3.275, 3.744, 18.418], [7.287, 3.043, 14.584], [0.922, 5.285, 17.286], [4.678, 5.72, 13.922], [9.112, 5.691, 15.202], [3.901, 2.376, 15.724], [2.784, 7.758, 14.025], [9.912, 6.194, 14.348], [2.795, 6.456, 17.858], [9.466, 4.714, 15.955], [2.707, 0.251, 18.748], [7.934, 6.196, 15.421], [4.49, 3.357, 15.564], [6.374, 7.872, 14.193], [5.998, 5.111, 19.895], [3.855, 6.655, 15.593], [6.85, 1.991, 14.819], [1.962, 5.622, 15.335], [0.265, 2.226, 14.469], [6.996, 7.662, 13.256]]}, "run_times": ["melt and quench of 2 cells with the learned potential PET-MAD, 64 runs (167 atoms): 2,391 to 5,762 s each on 4 vCPUs (AMD EPYC, Intel Xeon).", "r²SCAN relaxation, 122 runs (167 atoms): 195 to 1,183 s each on 16 vCPUs (AMD EPYC, Intel Xeon).", "HSE06 single point, 4 runs (167 atoms): 502 to 599 s each on 16 vCPUs (AMD EPYC).", "r²SCAN relaxation (167 atoms): 534 s on 16 vCPUs (AMD EPYC)."]}